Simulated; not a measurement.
{"formula": "PrNiGe2", "space_group": "Cmcm", "property": "Bader charges", "method": {"name": "r²SCAN, with Bader's analysis of the density", "program": "our DFT code", "known_error": "In our tests on ten compounds of lanthanides with 4f in the core, our DFT code's charge on the lanthanide was 0.03 to 0.08 e higher than VASP's, and no other element's differed by more."}, "notes": ["Sites are numbered by element in the order of the structure's list, and are given only where an element's atoms differ by 0.05 e or more.", "A Bader charge is not an oxidation state: in a salt it's usually smaller, and in an alloy it also counts how the atoms share the space.", "Our own script averages the atoms' charges, and gives any maximum of the density on a bond between two like atoms of a non-metal or metalloid to those atoms.", "Electrons between the atoms, as in an electride, count as an atom's unless the density has a maximum there.", "The remaining notes are on the crystal's structure and ground state.", "Pr is calculated as trivalent, with its 4f electrons held in the core, so their moment and levels are left out. Its PAW file is pslibrary's, regenerated with an added f projector that was set by agreement with VASP."], "structure": {"cell": {"a": 4.27, "b": 16.732, "c": 4.214}, "sites": [["Pr", "4c", 0, 0.1083, 0.25], ["Ni", "4c", 0, 0.3172, 0.25], ["Ge", "4c", 0, 0.4568, 0.25], ["Ge", "4c", 0, 0.7497, 0.25]], "relaxed_in": "r²SCAN", "starting_structure": "a calculated one from the Materials Project"}, "values": {"mean_charges_e": {"Pr": 1.53, "Ni": -0.48, "Ge": -0.52}, "charges_of_unlike_sites_e": {"Ge1": -0.77, "Ge2": -0.27}, "mean_basin_volumes_Å3": {"Pr": 20.4, "Ni": 14.3, "Ge": 20.3}}, "ground_state": {"method": "r²SCAN", "program": "our DFT code", "energy_above_hull_meV_per_atom": 0, "magnetic_order_without_4f_moments": "none"}, "run_times": {"this_property": ["Our DFT code, r²SCAN single point with Bader charges (8 atoms, 576 k-points): 32 s on 4 vCPUs (AMD EPYC)."]}}